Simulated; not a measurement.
{"series": "Ions by the loss of OMe from HfCpₙ(OMe), in the gas", "what_changes": "the number of Cp ligands, n", "about": "These values are gathered from the members' own records, and the series may have further members that aren't given here. A pair of members is compared in the methods that have both. The methods disagree on it if two put it in opposite orders, each by more than any stated margin, and it's otherwise too close to tell if one is within that margin. Signs are counted likewise. A percentage is null where the mean size is within the margin. Agreement between methods doesn't show that they're right.", "quantities": [{"quantity": "the threshold at 0 K of dissociative attachment, with the electron on what is lost, in eV", "methods_and_checks": ["A threshold is the least energy that an electron has to bring for the parts at rest, with no barrier or resonance calculated, and a negative one means that the step gives out energy. Single points in PySCF, in a triple-zeta basis with diffuse functions (quadruple zeta for CCSD(T)), on ωB97X-D3(BJ) structures, with a shared spin–orbit shift and, unless the value is vertical, zero-point energy. A member may never have been made. Each ion has the lowest form that any start reached. Other isomers weren't searched for, and may lie lower. Thresholds of attachment aren't checked against measurements."], "members": [{"member": "e⁻ + Hf(OMe) → Hf + OCH3⁻", "note": "One determinant may give only part of the spin–orbit lowering of the free Hf, so thresholds that produce it may be too high.", "ωB97M-V": 3.69, "PBE0-D3(BJ)": 3.7, "r²SCAN-D4": 3.73, "B2GP-PLYP-D3(BJ)": 3.8, "CCSD(T)": 3.79}, {"member": "e⁻ + HfCp(OMe) → HfCp + OCH3⁻", "note": "In ωB97M-V, HfCp(OMe) is a mixture of spins (⟨S²⟩ is 0.26, against 0.00 for a pure singlet), and no energy is corrected for that. In the reference determinant of CCSD(T), HfCp is a mixture of spins (⟨S²⟩ is 0.97, against 0.75 for a pure doublet), which makes CCSD(T) and B2GP-PLYP-D3(BJ) less sure.", "ωB97M-V": 3.8, "PBE0-D3(BJ)": 3.73, "r²SCAN-D4": 3.77, "B2GP-PLYP-D3(BJ)": 3.89, "CCSD(T)": 3.7}, {"member": "e⁻ + HfCp2(OMe) → HfCp2 + OCH3⁻", "note": "The singlet of HfCp2 lies too close to its triplet to be sure of its spin.", "ωB97M-V": 3.6, "PBE0-D3(BJ)": 3.45, "r²SCAN-D4": 3.48, "B2GP-PLYP-D3(BJ)": 3.65}], "agreement": {"margin": 0.05, "all methods": {"on_each_member's_sign": {"agree": 3, "disagree": 0}, "on_each_pair's_order": {"agree": 2, "disagree": 1}}, "PBE0-D3(BJ) against ωB97M-V": {"on_each_member's_sign": {"agree": 3, "disagree": 0}, "on_each_pair's_order": {"agree": 2, "disagree": 0, "too_close_to_tell": 1}, "mean_difference": -0.07, "mean_absolute_difference_as_percent_of_the_mean_size": 2.1, "mean_absolute_difference_in_changes_between_members_as_percent_of_their_mean_size": 80.0}, "r²SCAN-D4 against ωB97M-V": {"on_each_member's_sign": {"agree": 3, "disagree": 0}, "on_each_pair's_order": {"agree": 2, "disagree": 0, "too_close_to_tell": 1}, "mean_difference": -0.0367, "mean_absolute_difference_as_percent_of_the_mean_size": 1.7, "mean_absolute_difference_in_changes_between_members_as_percent_of_their_mean_size": 80.0}, "B2GP-PLYP-D3(BJ) against ωB97M-V": {"on_each_member's_sign": {"agree": 3, "disagree": 0}, "on_each_pair's_order": {"agree": 3, "disagree": 0}, "mean_difference": 0.0833, "mean_absolute_difference_as_percent_of_the_mean_size": 2.3, "mean_absolute_difference_in_changes_between_members_as_percent_of_their_mean_size": 30.0}, "CCSD(T) against ωB97M-V": {"on_each_member's_sign": {"agree": 2, "disagree": 0}, "on_each_pair's_order": {"agree": 0, "disagree": 1}, "mean_difference": 0.0, "mean_absolute_difference_as_percent_of_the_mean_size": 2.7, "mean_absolute_difference_in_changes_between_members_as_percent_of_their_mean_size": 181.8}}}, {"quantity": "the threshold at 0 K of dissociative ionisation, in eV", "methods_and_checks": ["A threshold is the least energy that an electron has to bring for the parts at rest, with no barrier or resonance calculated, and a negative one means that the step gives out energy. Single points in PySCF, in a triple-zeta basis with diffuse functions (quadruple zeta for CCSD(T)), on ωB97X-D3(BJ) structures, with a shared spin–orbit shift and, unless the value is vertical, zero-point energy. A member may never have been made. Each ion has the lowest form that any start reached. Other isomers weren't searched for, and may lie lower. The check that follows covers only the members that are marked as within it. On 16 measured thresholds of dissociative ionisation (of halomethanes, three hydrides and three carbonyls), ωB97M-V is off by a mean of 0.25 eV (2.1%), which passes the limit of 3% that was set beforehand, as do its trends."], "members": [{"member": "e⁻ + Hf(OMe) → Hf⁺ + OCH3 + 2 e⁻", "note": "In ωB97M-V, Hf⁺ is a mixture of spins (⟨S²⟩ is 0.91, against 0.75 for a pure doublet), and no energy is corrected for that. One determinant may give only part of the spin–orbit lowering of the free Hf⁺, so thresholds that produce it may be too high.", "ωB97M-V": 11.6, "PBE0-D3(BJ)": 11.65, "r²SCAN-D4": 11.66, "B2GP-PLYP-D3(BJ)": 11.8, "CCSD(T)": 11.76}, {"member": "e⁻ + HfCp(OMe) → HfCp⁺ + OCH3 + 2 e⁻", "note": "The methods disagree on the spin of HfCp⁺: the triplet is lower in PBE0-D3(BJ) and r²SCAN-D4, by up to 0.08 eV. The relaxed HfCp⁺ is taken as the singlet in every method. In ωB97M-V, HfCp(OMe) is a mixture of spins (⟨S²⟩ is 0.26, against 0.00 for a pure singlet), and no energy is corrected for that. Its own record has more doubts.", "ωB97M-V": 11.23, "PBE0-D3(BJ)": 11.01, "r²SCAN-D4": 11.05, "B2GP-PLYP-D3(BJ)": 11.32, "CCSD(T)": 11.41}, {"member": "e⁻ + HfCp2(OMe) → HfCp2⁺ + OCH3 + 2 e⁻", "ωB97M-V": 10.29, "PBE0-D3(BJ)": 10.13, "r²SCAN-D4": 10.26, "B2GP-PLYP-D3(BJ)": 10.44}], "agreement": {"margin": 0.05, "all methods": {"on_each_member's_sign": {"agree": 3, "disagree": 0}, "on_each_pair's_order": {"agree": 3, "disagree": 0}}, "PBE0-D3(BJ) against ωB97M-V": {"on_each_member's_sign": {"agree": 3, "disagree": 0}, "on_each_pair's_order": {"agree": 3, "disagree": 0}, "mean_difference": -0.11, "mean_absolute_difference_as_percent_of_the_mean_size": 1.3, "mean_absolute_difference_in_changes_between_members_as_percent_of_their_mean_size": 20.6}, "r²SCAN-D4 against ωB97M-V": {"on_each_member's_sign": {"agree": 3, "disagree": 0}, "on_each_pair's_order": {"agree": 3, "disagree": 0}, "mean_difference": -0.05, "mean_absolute_difference_as_percent_of_the_mean_size": 0.8, "mean_absolute_difference_in_changes_between_members_as_percent_of_their_mean_size": 18.3}, "B2GP-PLYP-D3(BJ) against ωB97M-V": {"on_each_member's_sign": {"agree": 3, "disagree": 0}, "on_each_pair's_order": {"agree": 3, "disagree": 0}, "mean_difference": 0.147, "mean_absolute_difference_as_percent_of_the_mean_size": 1.3, "mean_absolute_difference_in_changes_between_members_as_percent_of_their_mean_size": 8.4}, "CCSD(T) against ωB97M-V": {"on_each_member's_sign": {"agree": 2, "disagree": 0}, "on_each_pair's_order": {"agree": 1, "disagree": 0}, "mean_difference": 0.17, "mean_absolute_difference_as_percent_of_the_mean_size": 1.5, "mean_absolute_difference_in_changes_between_members_as_percent_of_their_mean_size": 5.4}}}, {"quantity": "the threshold at 0 K of dissociative attachment, with the electron on what remains, in eV", "methods_and_checks": ["A threshold is the least energy that an electron has to bring for the parts at rest, with no barrier or resonance calculated, and a negative one means that the step gives out energy. Single points in PySCF, in a triple-zeta basis with diffuse functions (quadruple zeta for CCSD(T)), on ωB97X-D3(BJ) structures, with a shared spin–orbit shift and, unless the value is vertical, zero-point energy. A member may never have been made. Each ion has the lowest form that any start reached. Other isomers weren't searched for, and may lie lower. Thresholds of attachment aren't checked against measurements."], "members": [{"member": "e⁻ + HfCp(OMe) → HfCp⁻ + OCH3", "note": "In ωB97M-V, HfCp(OMe) is a mixture of spins (⟨S²⟩ is 0.26, against 0.00 for a pure singlet), and no energy is corrected for that. In the reference determinant of CCSD(T), HfCp⁻ is a mixture of spins (⟨S²⟩ is 2.22, against 2.00 for a pure triplet), which makes CCSD(T) and B2GP-PLYP-D3(BJ) less sure.", "ωB97M-V": 5.03, "PBE0-D3(BJ)": 4.61, "r²SCAN-D4": 4.62, "B2GP-PLYP-D3(BJ)": 5.09, "CCSD(T)": 4.85}, {"member": "e⁻ + HfCp2(OMe) → HfCp2⁻ + OCH3", "ωB97M-V": 4.97, "PBE0-D3(BJ)": 4.52, "r²SCAN-D4": 4.5, "B2GP-PLYP-D3(BJ)": 4.95}], "agreement": {"margin": 0.05, "all methods": {"on_each_member's_sign": {"agree": 2, "disagree": 0}, "on_each_pair's_order": {"agree": 1, "disagree": 0}}, "PBE0-D3(BJ) against ωB97M-V": {"on_each_member's_sign": {"agree": 2, "disagree": 0}, "on_each_pair's_order": {"agree": 1, "disagree": 0}, "mean_difference": -0.435, "mean_absolute_difference_as_percent_of_the_mean_size": 8.7, "mean_absolute_difference_in_changes_between_members_as_percent_of_their_mean_size": 50.0}, "r²SCAN-D4 against ωB97M-V": {"on_each_member's_sign": {"agree": 2, "disagree": 0}, "on_each_pair's_order": {"agree": 1, "disagree": 0}, "mean_difference": -0.44, "mean_absolute_difference_as_percent_of_the_mean_size": 8.8, "mean_absolute_difference_in_changes_between_members_as_percent_of_their_mean_size": 100.0}, "B2GP-PLYP-D3(BJ) against ωB97M-V": {"on_each_member's_sign": {"agree": 2, "disagree": 0}, "on_each_pair's_order": {"agree": 1, "disagree": 0}, "mean_difference": 0.02, "mean_absolute_difference_as_percent_of_the_mean_size": 0.8, "mean_absolute_difference_in_changes_between_members_as_percent_of_their_mean_size": 133.3}}}]}